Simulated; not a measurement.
{"formula": "Hf2TiNi2Rh2As4", "space_group": "Pm", "property": "orbital make-up of the electronic states", "method": {"name": "r²SCAN, with Löwdin's projections of the states", "program": "our DFT code", "known_error": "In our tests on 61 crystals, our DFT code and VASP agreed within 0.05 eV on a centre and 1 point on a share nine times in ten, but another choice of orbitals often changes a share by 10 to 60% of itself, and typically moves a centre by 0.1 eV, or by 0.3 for an early metal's d and 0.7 for a metal's p."}, "notes": ["Our DFT code projects the states on free atoms' orbitals, made orthogonal by Löwdin's method, and our own script averages over energy, so counts and shares are approximate.", "A shell's centre is the mean energy of the middle 80% of its filled states, over all its element's atoms, and its marks are the means around their 10% and 90% points. Its count includes its share of the bonds, so a formally empty shell has one too.", "Energies are from the Fermi level, and states are counted down to −12 eV, or −17 for Hf 5d, Ti 3d, As 4s and As 4p. A shell may have gaps between its marks, so its centre is a mean and needn't be a level. Weight in a distant band can pull a mark far out, and the centre too.", "Densities of states are of both spins, and are converged to about 5%, except beside narrow peaks and in dips. Those at the Fermi level are averaged over about 0.1 eV, so beside a steep edge they take in its tail.", "The rest of the states lies in shells that aren't named, such as most elements' outer s, or in no orbital, as between the atoms. Most metals' empty p shells aren't projected on, so their neighbours' counts and shares take in part of that weight.", "These states are calculated without spin–orbit coupling, which would split Hf 5d."], "values": {"filled_shells": {"Hf 5d": {"electrons_per_atom": 3.1, "centre_eV": -3.09, "lower_mark_eV": null, "upper_mark_eV": -0.5}, "Ti 3d": {"electrons_per_atom": 3.0, "centre_eV": -2.01, "lower_mark_eV": -6.0, "upper_mark_eV": -0.2}, "Ni 3d": {"electrons_per_atom": 8.9, "centre_eV": -2.21, "lower_mark_eV": -4.1, "upper_mark_eV": -0.9}, "Rh 4d": {"electrons_per_atom": 8.3, "centre_eV": -2.89, "lower_mark_eV": -5.2, "upper_mark_eV": -0.9}, "As 4s": {"electrons_per_atom": 1.5, "centre_eV": -12.07, "lower_mark_eV": -13.0, "upper_mark_eV": -7.7}, "As 4p": {"electrons_per_atom": 3.7, "centre_eV": -4.3, "lower_mark_eV": -6.4, "upper_mark_eV": -1.1}}, "states_at_the_fermi_level_per_eV_per_atom": 0.59, "mean_states_per_eV_per_atom_in_ranges_from_the_fermi_level": {"−1.5 to 0 eV": 0.73, "−0.3 to 0 eV": 0.78, "0 to 0.3 eV": 0.38, "0 to 1.5 eV": 0.45}, "shares_at_the_fermi_level_percent": {"Rh 4d": 25, "Hf 5d": 19, "As 4p": 17, "Ni 3d": 17, "Ti 3d": 16, "As 4s": 1, "the rest": 5}, "states_at_the_fermi_level_per_eV_per_atom_of_its_element": {"Hf 5d": 0.62, "Ti 3d": 1.02, "Ni 3d": 0.56, "Rh 4d": 0.82, "As 4s": 0.018, "As 4p": 0.28}}, "structure": {"cell": {"a": 6.339, "b": 3.802, "c": 7.333, "beta": 89.87}, "sites": [["Hf", "1a", 0, 0, 0], ["Hf", "1b", 0.074, 0.5, 0.6284], ["Ti", "1a", 0.5188, 0, 0.1371], ["Ni", "1a", 0.916, 0, 0.3691], ["Ni", "1b", 0.1727, 0.5, 0.2585], ["Rh", "1a", 0.3758, 0, 0.7476], ["Rh", "1b", 0.7077, 0.5, 0.8884], ["As", "1a", 0.2982, 0, 0.4213], ["As", "1a", 0.7598, 0, 0.6678], ["As", "1b", 0.3091, 0.5, 0.9569], ["As", "1b", 0.7829, 0.5, 0.2264]], "relaxed_in": "r²SCAN", "starting_structure": "a calculated one from the Open Quantum Materials Database"}, "ground_state": {"method": "r²SCAN", "program": "our DFT code", "energy_above_hull_meV_per_atom": 48, "magnetic_order": "none"}, "notes_on_the_results": {"notes": ["Part of Hf 5d lies far down, among the s bands, which pull its lower mark down to −8.3 eV, so that isn't given as a value.", "Within 1.5 eV of the Fermi level the density of states, per eV and atom and averaged over about 0.1 eV, is highest (1.37) at the lower end of that range. Within 1.5 eV of the Fermi level it is lowest (0.21) at +0.55 eV."]}, "run_times": {"this_property": ["Our DFT code, r²SCAN single point with density of states (11 atoms, 270 k-points, 1,683-point k-mesh for the density of states): 1.8 min on 16 vCPUs (AMD EPYC)."]}}